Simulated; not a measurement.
{"formula": "CsSrBr2Cl", "space_group": "P4/mmm", "property": "relaxed structure and formation energy", "method": {"name": "r²SCAN+rVV10", "program": "dft"}, "notes": ["A learned potential took the relaxation's first steps, and DFT finished it. No distortion of lower symmetry was looked for, except any that an order of spins or orbitals brings, so the crystal may be unstable against one.", "The hull is built from a list of measured and predicted phases of these elements, in the same method. Most of those were relaxed by a learned potential and then loosely by DFT, which in a few left the potential's cell as it was.", "The formation energy is relative to bcc Cs, fcc Sr (ferromagnetic in r²SCAN+rVV10, unlike the real metal; the moments lower that metal by about 8 meV per Sr atom), solid Br₂ and Cl₂ molecules.", "Our list of phases has no other structure of this formula, so none was compared.", "The gap of a halide in r²SCAN+rVV10 is typically 25 to 35% too narrow, by our tests."], "structure": {"cell": {"a": 5.93, "c": 5.596}, "sites": [["Cs", "1a", 0, 0, 0], ["Sr", "1d", 0.5, 0.5, 0.5], ["Br", "2e", 0, 0.5, 0.5], ["Cl", "1c", 0.5, 0.5, 0]], "relaxed_in": "r²SCAN+rVV10", "before_relaxation": {"source": "a calculated one from the Open Quantum Materials Database", "space_group": "P4mm", "cell": {"a": 6.031, "c": 5.688}, "sites": [["Cs", "1a", 0, 0, 0], ["Sr", "1b", 0.5, 0.5, 0.4919], ["Br", "2c", 0.5, 0, 0.4782], ["Cl", "1b", 0.5, 0.5, 0.9902]]}}, "values": {"formation_energy_eV_per_atom": -2.397, "energy_above_hull_meV_per_atom": 54, "cohesive_energy_eV_per_atom": 3.8, "band_gap_eV": 5.04, "gap_is_direct": false, "least_direct_gap_eV": 5.27, "density_g_per_cm3": 3.51, "volume_Å3_per_atom": 39.36, "magnetic_order": "none", "dimensions_of_bonding": 3, "is_polar": false, "nearest_neighbours_Å": {"Sr–Cl": 2.8, "Sr–Br": 2.97, "Cs–Br": 4.08}, "neighbours": {"Cs": "8 Br at 4.08 Å and 4 Cl at 4.19 Å [CsBr₈Cl₄ cuboctahedron]", "Sr": "2 Cl at 2.80 Å and 4 Br at 2.97 Å [SrCl₂Br₄ octahedron]", "Br": "2 Sr at 2.97 Å (180° apart) and 4 Cs at 4.08 Å", "Cl": "2 Sr at 2.80 Å (180° apart) and 4 Cs at 4.19 Å"}, "lowest_mixture_of_other_formulas": [{"formula": "SrBrCl", "space_group": "Pnma", "share_of_atoms": 0.6, "formation_energy_eV_per_atom": -2.713, "structure_is_from": "our own calculations"}, {"formula": "CsBr", "space_group": "Pm-3m", "share_of_atoms": 0.4, "formation_energy_eV_per_atom": -2.06, "structure_is_from": "the Materials Project"}], "energy_above_that_mixture_meV_per_atom": 54}, "notes_on_the_results": {"notes": ["The crystal's relaxation began in space group P4mm with 5 atoms in the primitive cell, and ended within 0.03 Å of the higher symmetry of space group P4/mmm.", "Through its 4 Br and 2 Cl, Sr shares corners with 6 Sr (Sr–Cl/Br–Sr 180°). That count leaves out Cs.", "No moments survive from a start with parallel spins.", "The band gap is indirect, from A to Γ. The least direct gap lies at Γ."], "on_the_method": {"known_error": "On compounds with a large volume per atom in our tests, it missed measured formation enthalpies by 0.06 eV per atom and volumes by 1.7% on average. Its competing phases and elements may have used any of our builds. Put on one zero, their energies agreed within 0.13 meV per atom in nine of ten, but about one magnetic run in fifty ended in another state."}}, "run_times": {"relaxation_and_ground_state": ["The learned potential PET-MAD, first guess at the structure, which DFT may not use (5 atoms): 13 s on 4 vCPUs (AMD EPYC).", "r²SCAN+rVV10 single point (5 atoms, 48 k-points, spin-polarised): 17 s on 4 vCPUs (Intel Xeon).", "r²SCAN+rVV10 relaxation, 2 runs (5 atoms): 13 s (200 k-points, 2 steps) and 22 s (48 k-points, 6 steps) on 4 vCPUs (Intel Xeon).", "r²SCAN+rVV10 single point with band energies, 2 runs (5 atoms, 48 k-points): 8 s (bands at 6 k-points) and 12 s (bands at 55 k-points) on 4 vCPUs (Intel Xeon).", "Together these used 5.7 vCPU-minutes."]}}